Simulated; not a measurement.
{"formula": "RhPd14Sn", "space_group": "Amm2", "property": "Bader charges", "method": {"name": "r²SCAN, with Bader's analysis of the density", "program": "our DFT code", "known_error": "In our tests on over 100 crystals, our DFT code's and VASP's mean charges of an element differed by 0.01 e in the median, and by about 0.3 e at most, in perchlorates, where our DFT code's match a calculation with all the electrons."}, "notes": ["Sites are numbered by element in the order of the structure's list, and are given only where an element's atoms differ by 0.05 e or more.", "A Bader charge is not an oxidation state: in a salt it's usually smaller, and in an alloy it also counts how the atoms share the space.", "Our own script averages the atoms' charges, and gives any maximum of the density on a bond between two like atoms of a non-metal or metalloid to those atoms.", "Electrons between the atoms, as in an electride, count as an atom's unless the density has a maximum there.", "The values leave out spin–orbit coupling.", "The remaining notes are on the crystal's structure and ground state.", "The magnetic orders were compared without spin–orbit coupling, which is strong on Rh, and can change which is lowest.", "r²SCAN can give a metal moments that are too large, or that the real one lacks, and can choose the wrong order."], "structure": {"cell": {"a": 9.091, "b": 5.551, "c": 9.617}, "sites": [["Rh", "2a", 0, 0, 0], ["Pd", "2b", 0.5, 0, 0.1663], ["Pd", "2b", 0.5, 0, 0.6669], ["Pd", "4c", 0.2495, 0, 0.8351], ["Pd", "4c", 0.2514, 0, 0.3341], ["Pd", "4d", 0, 0.2493, 0.7522], ["Pd", "4e", 0.5, 0.2498, 0.9166], ["Pd", "8f", 0.2484, 0.2489, 0.0837], ["Sn", "2a", 0, 0, 0.5005]], "relaxed_in": "r²SCAN", "starting_structure": "a calculated one from the Alexandria database"}, "values": {"mean_charges_e": {"Rh": -0.05, "Pd": -0.06, "Sn": 0.93}, "charges_of_unlike_sites_e": {"Pd1": -0.03, "Pd2": -0.03, "Pd3": -0.02, "Pd4": -0.07, "Pd5": -0.15, "Pd6": -0.01, "Pd7": -0.08}, "mean_basin_volumes_Å3": {"Rh": 15.3, "Pd": 15.2, "Sn": 14.6}}, "ground_state": {"method": "r²SCAN", "program": "our DFT code", "energy_above_hull_meV_per_atom": 43, "magnetic_order": "ferromagnetic"}, "run_times": {"this_property": ["Our DFT code, r²SCAN single point with Bader charges (16 atoms, 960 k-points, spin-polarised): 5.9 min on 16 vCPUs (Intel Xeon)."]}}